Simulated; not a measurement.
{"formula": "La2Mg6Ge3", "space_group": "P-62m", "property": "Bader charges", "method": {"name": "r²SCAN, with Bader's analysis of the density", "program": "our DFT code", "known_error": "In our tests on over 100 crystals, our DFT code's and VASP's mean charges of an element differed by 0.01 e in the median, and by about 0.3 e at most, in perchlorates, where our DFT code's match a calculation with all the electrons."}, "notes": ["A Bader charge is not an oxidation state: in a salt it's usually smaller, and in an alloy it also counts how the atoms share the space.", "Our own script averages the atoms' charges, and gives any maximum of the density on a bond between two like atoms of a non-metal or metalloid to those atoms.", "Electrons between the atoms, as in an electride, count as an atom's unless the density has a maximum there."], "caution": "Some of these results are doubtful; see the notes after them.", "structure": {"cell": {"a": 8.259, "c": 4.369}, "sites": [["La", "2c", "1/3", "2/3", 0], ["Mg", "3f", 0.2049, 0, 0], ["Mg", "3g", 0.7083, 0, 0.5], ["Ge", "3g", 0.388, 0, 0.5]], "relaxed_in": "r²SCAN", "starting_structure": "a calculated one from the Alexandria database"}, "values": {"mean_charges_e": {"La": 1.4, "Mg": null, "Ge": -2.81}, "mean_basin_volumes_Å3": {"La": 25.7, "Mg": 9.1, "Ge": 42.7}, "electrons_outside_the_atoms_per_formula_unit": null}, "ground_state": {"method": "r²SCAN", "program": "our DFT code", "energy_above_hull_meV_per_atom": 23, "magnetic_order": "none"}, "notes_on_the_results": {"notes": ["The density has maxima away from the nuclei, whose 2.21 electrons per formula unit belong to no atom.", "Some are so faint that a small change of the density could remove them. Mg has +1.30 e with them and about +0.96 without, so its charge is not settled.", "The basins leave out 9% of the cell, where the density is under 0.001 electrons per bohr³ or belongs to no atom."]}, "run_times": {"this_property": ["Our DFT code, r²SCAN single point with Bader charges (11 atoms, 396 k-points): 42 s on 4 vCPUs (AMD EPYC)."]}}